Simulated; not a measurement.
{"formula": "Ca3Cr2Si3O12", "space_group": "Ia-3d", "property": "relaxed structure and ground state", "method": {"name": "LDA", "program": "dft", "in_general": "The crystal is relaxed with density functional theory in a plane-wave PAW code, using LDA, the local density approximation, with spin. DFT starts from a learned potential's guess (PET-MAD or PET-OMat) where that lies near the starting structure, and from the starting structure too where the guess goes far. A few collinear magnetic orders are tried wherever a moment survives, and the relaxation keeps the starting symmetry unless such an order lowers it. All this is at 0 K, for perfectly ordered crystals, without zero-point energy, spin–orbit coupling, a Hubbard U or long-range dispersion forces.", "caveats": ["Its PAW files were made for PBE, and in tests two programs' LDA formation energies typically differed by 0.01 eV per atom, and by 0.02 in oxides."]}, "structure": {"cell": {"a": 11.836}, "sites": [["Ca", "24c", 0.125, 0, 0.25], ["Cr", "16a", 0, 0, 0], ["Si", "24d", 0.375, 0, 0.25], ["O", "96h", 0.0385, 0.0487, 0.6536]], "relaxed_in": "LDA", "starting_structure": "a measured one from the Crystallography Open Database", "before_relaxation": {"space_group": "Ia-3d", "cell": {"a": 11.997}, "sites": [["Ca", "24c", 0.125, 0, 0.25], ["Cr", "16a", 0, 0, 0], ["Si", "24d", 0.375, 0, 0.25], ["O", "96h", 0.0392, 0.0477, 0.6543]]}}, "values": {"volume_Å3_per_atom": 10.36, "density_g_per_cm3": 4.01, "formation_energy_eV_per_atom": -3.098, "band_gap_eV": 1.97, "least_direct_gap_eV": 2.01, "magnetic_order": "antiferromagnetic", "net_spin_moment_μB_per_formula_unit": 0.0, "largest_atomic_spin_moment_μB": 2.31}, "measured": ["Measured at an unlisted temperature: a = 11.997 Å (Andrut and Wildner, Physics and Chemistry of Minerals, 2002; COD 9007149). The relaxed volume is 4.0% smaller. In the measured cell, the relaxed fractional coordinates put every atom within 0.02 Å of its measured place."], "notes_on_the_results": {"notes": ["Relaxed Ca₃Cr₂Si₃O₁₂: space group Ia-3d, 80 atoms in the primitive cell, 10.36 Å³ per atom, 4.01 g/cm³", "Neighbours: Ca has 8 O (4 at 2.32 and 4 at 2.45 Å). Cr has 6 O at 1.96 Å [CrO₆ octahedron]. Si has 4 O at 1.64 Å [SiO₄ tetrahedron, angles 103 to 113°]. O has 1 Si at 1.64 Å, 1 Cr at 1.96 Å (Si–O–Cr 133°) and 2 Ca at 2.32 and 2.45 Å. The shortest Ca–Si distance is 2.96 Å, Ca–Cr 3.31 Å, Cr–Si 3.31 Å, Ca–Ca 3.62 Å and Si–Si 3.62 Å.", "Formation energy: −3.098 eV per atom, from fcc Ca (space group Fm-3m), bcc Cr (space group Im-3m), Si (space group Fd-3m) and O₂ molecules.", "Magnetism: antiferromagnetic, with no net moment. Spins are opposed in all of the Cr–Cr pairs at 5.13 Å and in none at 5.92 Å. The spins form alternating (100) layers, 3.0 Å apart. The moments within atomic spheres, whose radii are about 0.4 of each atom's shortest bond and so grow with it, are Cr ±2.31 μB.", "This is the lowest state found from 16 collinear starts. On the structure relaxed from parallel spins, rougher runs with fewer k-points give the states these energies in meV per Cr, by the share of Cr–Cr pairs that are opposed: this order (all at 5.13 Å and none at 5.92 Å), −6.8; 3/4 at 5.13 Å and 1/4 at 5.92 Å, −4.1; 5/8 at 5.13 Å and half at 5.92 Å, −2.4; half at 5.13 Å and 1/3 at 5.92 Å, −2.2; parallel, 0. With the full k-points, and relaxed only where that promised a gain, this state lies 6.7 meV per Cr below parallel spins. Relaxing this order promised next to no gain, so its structure is the one to which the parallel start relaxed. The list leaves out further states, from −1.3 up.", "Band gap (LDA): 1.97 eV, indirect, from H to Γ. The least direct gap is 2.01 eV, at a point near k = (0.42, 0.08, 0). Here k is in the reciprocal axes of the conventional cell."]}, "run_times": {"this_calculation": ["The learned potential PET-OMat, first guess at the structure, which DFT may not use (80 atoms): 15 s on 4 vCPUs (Intel Xeon).", "LDA single point, 14 runs (spin-polarised): from 9 s (80 atoms, 2×2×2 k-mesh, light settings) to 54 s (80 atoms, 4×4×4 k-mesh) on 16 vCPUs (AMD EPYC), summing to 5.5 min.", "LDA single point, 6 runs (80 atoms, 2×2×2 k-mesh, light settings): from 12 s to 30 s (spin-polarised) on 4 vCPUs (AMD EPYC), summing to 2.2 min.", "LDA relaxation (80 atoms, 3×3×3 k-mesh, spin-polarised, 5 steps): 19 s on 16 vCPUs (AMD EPYC).", "LDA single point with band energies, 2 runs (80 atoms, 4×4×4 k-mesh, spin-polarised): 31 s (bands at 8 k-points) and 46 s (bands at 14 k-points) on 16 vCPUs (AMD EPYC).", "Together these used 2.0 vCPU-hours."]}}